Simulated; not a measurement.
{"formula": "Ag5Br2F5", "space_group": "P-1", "property": "electric field gradients and quadrupole couplings", "method": {"name": "r²SCAN", "program": "dft", "known_error": "In our tests on 74 crystals, none a known magnet or with a U, 83 quadrupole couplings lay typically 10% from the measured ones, but small ones can be far off, and in four salts with nearly degenerate d orbitals Fe's Mössbauer splittings were mostly 1.6 to 3 times too large."}, "notes": ["The gradients are for atoms at rest. Vzz is the tensor's principal value of largest size. A coupling is the size of eQVzz/h, for the isotope's tabulated quadrupole moment Q (Stone, IAEA, INDC(NDS)-0833, 2021). A site's number counts its element's sites in the structure's order.", "The gradients are those of the magnetic state, whose order, uneven filling of the orbitals or slight distortion can give a site a gradient or an asymmetry that the structure's symmetry forbids. Where it makes a site's atoms differ, the largest is given. An NQR line leaves out the hyperfine field of that order, which would split it.", "The remaining notes are on the crystal's structure and ground state.", "r²SCAN can choose the wrong magnetic order, or give one to a crystal that really has none."], "caution": "Some of these results are doubtful; see the notes after them.", "structure": {"cell": {"a": 3.681, "b": 5.66, "c": 10.65, "alpha": 102.78, "beta": 100.78, "gamma": 82.27}, "sites": [["Ag", "1a", 0, 0, 0], ["Ag", "2i", 0.1828, 0.4741, 0.8276], ["Ag", "2i", 0.3141, 0.2358, 0.4396], ["Br", "2i", 0.2516, 0.9046, 0.2267], ["F", "1b", 0, 0, 0.5], ["F", "2i", 0.3307, 0.3094, 0.0552], ["F", "2i", 0.328, 0.5352, 0.6196]], "relaxed_in": "r²SCAN", "starting_structure": "a calculated one from the Alexandria database"}, "values": {"sites": {"Ag1": {"Vzz_1e21_V_per_m2": 2.94, "asymmetry": 0.9}, "Ag2": {"Vzz_1e21_V_per_m2": 2.92, "asymmetry": 0.88}, "Ag3": {"Vzz_1e21_V_per_m2": 3.24, "asymmetry": 0.95}, "Br": {"Vzz_1e21_V_per_m2": 25.6, "asymmetry": 0.98, "isotope": "79Br", "quadrupole_coupling_size_MHz": 191, "highest_NQR_line_MHz": 110}, "F1": {"Vzz_1e21_V_per_m2": 16.8, "asymmetry": 0.29}, "F2": {"Vzz_1e21_V_per_m2": 10.0, "asymmetry": 0.35}, "F3": {"Vzz_1e21_V_per_m2": -6.02, "asymmetry": 0.46}}}, "ground_state": {"method": "r²SCAN", "program": "dft", "energy_above_hull_meV_per_atom": 29, "magnetic_order": "antiferromagnetic"}, "notes_on_the_results": {"notes": ["By Löwdin's projections, Br's p orbital along the axis of Vzz holds 1.66 electrons, and the two across it 1.86 each on average. These counts move charge from anions to cations, so they compare only between sites with like neighbours, and to about 0.03 electron. In our tests an imbalance of under 0.2 electron followed the gradient poorly.", "Where the asymmetry is near 1, Vzz's sign and axis say little.", "The remaining notes are on the crystal's structure and ground state.", "The crystal's relaxation moved far from the starting structure.", "In r²SCAN, a gap as narrow as this crystal's is often half the real one, or less."]}, "run_times": {"this_property": ["r²SCAN single point with electric field gradients (24 atoms, 224 k-points, spin-polarised): 54 s on 16 vCPUs (AMD EPYC).", "r²SCAN single point (24 atoms, 224 k-points, spin-polarised): 3.2 min on 16 vCPUs (Intel Xeon).", "Together these used 66 vCPU-minutes."]}}